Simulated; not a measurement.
{"formula": "Ni2Pt", "space_group": "C2/m", "property": "magnetocrystalline anisotropy and orbital moments", "method": {"name": "r²SCAN with spin–orbit coupling, in the projected form, by second variation, summed by tetrahedra, without the spins' canting", "program": "dft", "known_error": "On 20 ferromagnetic metals in our tests, given their measured structures and orders, it had the measured easy direction for 16 and the anisotropy constant within a factor of two for 10, but another order can reverse its sign. r²SCAN has no unique form for spins that can tilt. On 60 random magnets with small cells, in the DFT code but with smearing, older PAW data and coarser k-meshes, the spin–orbit part in its multicollinear form, which we trust less, differed from the projected form's by a median of 21%, and had the other sign for 6."}, "notes": ["The anisotropy field is 2K/M, the magnetic hardness is √(K/μ₀M²), and the bound on the energy product is for a coercivity as large as that field.", "With so heavy an element, second variation can be a third off a self-consistent result.", "The anisotropy is for 0 K, and includes the dipolar energy. We haven't tested the orbital moments against measurements.", "An element's sites are numbered as they come in the structure.", "The remaining notes are on the crystal's structure and ground state.", "r²SCAN can give a metal moments that are too large, or that the real one lacks, and can choose the wrong order."], "values": {"anisotropy_constant_MJ_per_m3": 1.7, "anisotropy_energy_meV_per_magnetic_atom": 0.2, "easy_axis": "[0.93 0 1]", "hard_axis": "b", "direction_is_clear_of_the_k_point_error": true, "anisotropy_field_T": 6.8, "magnetic_hardness_parameter": 2.33, "bound_on_the_energy_product_kJ_per_m3": 79, "spin_magnetisation_T": 0.63, "orbital_moments_μB": {"spins along [0.93 0 1]": {"Ni1": 0.047, "Ni2": 0.028, "Ni3": 0.029, "Pt1": 0.094, "Pt2": 0.09}, "spins along [−0.61 0 1]": {"Ni1": 0.026, "Ni2": 0.029, "Ni3": 0.032, "Pt1": 0.102, "Pt2": 0.096}}}, "structure": {"cell": {"a": 7.273, "b": 7.377, "c": 5.837, "beta": 108.65}, "sites": [["Ni", "4i", 0.0758, 0, 0.3348], ["Ni", "4i", 0.2492, 0, -0.0044], ["Ni", "8j", 0.1639, 0.2491, 0.663], ["Pt", "4g", 0, 0.2398, 0], ["Pt", "4i", 0.4056, 0, 0.658]], "relaxed_in": "r²SCAN", "starting_structure": "a calculated one from the Alexandria database"}, "ground_state": {"method": "r²SCAN", "program": "dft", "energy_above_hull_meV_per_atom": 19, "magnetic_order": "ferromagnetic"}, "notes_on_the_results": {"notes": ["Spin–orbit coupling is added to the collinear state by second variation. In r²SCAN the spin moments within atomic spheres are Ni1 0.97, Ni2 0.85, Ni3 0.90, Pt1 0.34, Pt2 0.37 μB. The magnetic atoms are taken to be those of Ni1, Ni2 and Ni3.", "The easiest direction is [0.93 0 1]. Spins along [−0.61 0 1] cost 0.197 meV per magnetic atom more, and along b, the hardest, 0.432. The barrier between the first two is K = 1.70 MJ/m³, to within about 0.10 from the k-points and how they are summed.", "In meV per magnetic atom, the energy along [−0.61 0 1] less that along [0.93 0 1] is made of +0.178 from spin–orbit coupling in second variation with smearing, +0.019 from removing the smearing and +0.000 from the dipolar fields between the atoms (without a sample's shape). Half the change in each element's spin–orbit energy is Ni +0.053, Pt +0.112. That splits what two elements cause together equally between them, and would add up to the first part if second order were exact.", "Orbital moments are means over a site's atoms, projected on orthogonalised (Löwdin) atomic orbitals, in second variation, and positive where parallel to the atom's spin.", "The dipolar part is summed over the spin density of the run without spin–orbit coupling. It leaves out each atom's field on itself, taking an atom to be all the points that lie nearest to it.", "In its projected form, r²SCAN sees the spin density only along the direction that is being tested, so a tilt of the spins away from that direction has no exchange field. Symmetry lets the spins cant when they lie along some of these directions. The projected form leaves out the energy of that canting, which can exceed the whole anisotropy, and reverse its sign.", "The finest k-mesh has 6,615 points. The directions' energies are summed on it by tetrahedra, which have no smearing but converge more slowly with the k-mesh. The density, the spin and orbital moments and the elements' shares have a Gaussian smearing of 0.1 eV. The PAW data and the cutoff, of 627 eV, are the defaults of the DFT code.", "The remaining notes are on the crystal's structure and ground state.", "Another structure of this formula, one from Alexandria in space group Cmcm, lies 12 meV per atom below the crystal."]}, "run_times": {"this_property": ["r²SCAN single point (12 atoms, 245 k-points, spin-polarised): 2.9 min on 8 vCPUs (Intel Xeon).", "NumPy and SciPy, dipolar sum over the spin density: 9 s on 8 vCPUs (Intel Xeon).", "r²SCAN single point with force-theorem magnetic anisotropy, continued from the converged state, 2 runs (12 atoms, 245 k-points, spin-polarised): 13 min (1,960-point k-mesh for the non-self-consistent bands) and 34 min (6,615-point k-mesh for the non-self-consistent bands) on 8 vCPUs (Intel Xeon).", "Together these used 6.7 vCPU-hours."]}}